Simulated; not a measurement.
{"formula": "TiPd", "space_group": "Pmma", "property": "electric field gradients and quadrupole couplings", "method": {"name": "r²SCAN", "program": "dft", "known_error": "In our tests on 74 crystals, none a known magnet or with a U, 83 quadrupole couplings lay typically 10% from the measured ones, but small ones can be far off, and in four salts with nearly degenerate d orbitals Fe's Mössbauer splittings were mostly 1.6 to 3 times too large."}, "notes": ["The gradients are for atoms at rest. Vzz is the tensor's principal value of largest size. A coupling is the size of eQVzz/h, for the isotope's tabulated quadrupole moment Q (Stone, IAEA, INDC(NDS)-0833, 2021).", "The gradients are those of the magnetic state, whose order, uneven filling of the orbitals or slight distortion can give a site a gradient or an asymmetry that the structure's symmetry forbids. Where it makes a site's atoms differ, the largest is given. An NQR line leaves out the hyperfine field of that order, which would split it.", "The remaining notes are on the crystal's structure and ground state.", "A real form can lie above another if it is made at high pressure or temperature. DFT can also misrank two forms, as r²SCAN puts rutile above anatase, and hcp Co above bcc."], "caution": "Some of these results are doubtful; see the notes after them.", "structure": {"cell": {"a": 4.505, "b": 2.838, "c": 4.86}, "sites": [["Ti", "2e", 0.25, 0, 0.193], ["Pd", "2f", 0.25, 0.5, 0.6823]], "relaxed_in": "r²SCAN", "starting_structure": "a calculated one from the Materials Project"}, "values": {"sites": {"Ti": {"Vzz_1e21_V_per_m2": 1.42, "asymmetry": 0.87, "Vzz_axis": "along b (towards a neighbouring Ti)", "isotope": "49Ti", "quadrupole_coupling_size_MHz": 8.47, "highest_NQR_line_MHz": 1.67}, "Pd": {"Vzz_1e21_V_per_m2": null}}}, "ground_state": {"method": "r²SCAN", "program": "dft", "energy_above_hull_meV_per_atom": 6, "magnetic_order": "antiferromagnetic", "kind_of_order_is_decided_in_this_method": false}, "notes_on_the_results": {"notes": ["In 10²¹ V/m², Vzz comes out as +1.4 (asymmetry 1.00) at Pd. That isn't given as a value, since it's what is left of large parts that cancel, on which our codes have disagreed.", "Where the asymmetry is near 1, Vzz's sign and axis say little.", "The remaining notes are on the crystal's structure and ground state.", "The crystal's relaxation began in space group Pm-3m with 2 atoms in the primitive cell, and didn't keep that symmetry.", "The crystal lies 6 meV per atom above another structure of this formula, one built by analogy in space group P31m.", "The magnetic order is undecided, since the lowest states are too close to rank with confidence. DFT often gives a metal weak moments that the real one lacks, so this one's may not be real.", "Against the structure on which the magnetic orders were first compared, the lowest one's relaxation strains the crystal by up to 10.8% and shifts atoms by up to 0.30 Å."]}, "run_times": {"this_property": ["r²SCAN single point with electric field gradients, 2 runs (8 atoms, spin-polarised): 30 s (1,530 k-points) and 35 s (3,120 k-points) on 16 vCPUs (AMD EPYC)."]}}